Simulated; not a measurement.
{"material": "amorphous BeO on InAs", "family": "amorphous insulators on silicon, germanium and other cubic channels", "design": {"channel": "InAs", "host": "Be", "guest": null, "share": 0.1, "nitrogen": 0}, "what": "band alignment of amorphous BeO and InAs(001), as the mean of 10 stacks", "method": "A stack is periodic, with two abrupt interfaces on InAs(001), and has no native oxide, interlayer, hydrogen or fixed charge. Both of the channel's faces end in In. The insulator has just enough extra anions to take the electrons of the faces' cut bonds. The insulator was melted and quenched between the faces by the learned potential PET-MAD, with every mass set to 25 u, under restraints that keep the channel whole, its back bonds free of anions, the anions apart and the film unpolarised. Then r²SCAN relaxed it for up to about eight steps at one k-point, with the channel's inner planes held, and lined up the two sides by the potentials at their atoms. The insulator's edges are medians over 6 cells of the glass alone, which PET-MAD quenched and r²SCAN relaxed. They are from PBE0 with 1/ε∞ of exact exchange, in one snapshot of PET-MAD's zero-point and 300 K vibrations. The channel's edges are HSE06's at r²SCAN's lattice, with the valence edge raised as spin–orbit coupling raises r²SCAN's. The code is our DFT code, but for the channel's lattice and spin–orbit shift and the glass's ε∞, which are VASP's. The optical permittivity is from r²SCAN in VASP.", "check_against_measurements": {"summary": "This method failed its check, against internal photoemission from one group on 12 channels and photoemission from seven groups on silicon. Between channels, a change in the insulator's conduction edge over the channel's valence edge was 0.68 eV off (root mean square), where 0.5 was allowed and predicting no change gives 0.70. A change of insulator was 0.69 eV off for electrons, against 0.64, and 0.87 for holes, against 0.92. Without silica, both were about twice as far off as predicting no change. Against internal photoemission, the conduction edges of insulators other than silica lay 0.5 eV too low on silicon, on average, and 0.5 eV too high on germanium. Barriers for holes were 0.7 eV too high on average, and Al₂O₃'s and HfO₂'s on silicon 0.9 to 2.3 eV too high. Nine of the alloy channels weren't compared, SiGe among them. The channel's gap, which the barrier for electrons subtracts, is unchecked, as are the density, the permittivity and the bonds.", "properties": {}}, "caveats": ["The potential feels no long-range field, and it sets where the ions near the interface end up, and so the interface's dipole. Melting eight pairs again in r²SCAN moved their mean barriers by up to 0.7 eV, and the standard errors leave that out.", "A stack has a gap if r²SCAN gives it over 0.3 eV at its one k-point. The others are averaged in, and the mean is unsound if they are the majority.", "By our own rule, a cell is partly crystallised if its cations' strongest Bragg peak is over half a perfect crystal's. Glassy ones have 0.15 to 0.4 of it, and some lie between.", "The hybrid's gaps of these glasses can miss those of real films by about 2 eV either way. Silica's is 9.9 eV against a measured 8.9 (Afanas'ev and Stesmans, 2000)."], "percent_of_stacks_with_a_gap": 100.0, "channel_gap_ev": 0.236, "values": {"electron_barrier_ev": 4.703, "hole_barrier_ev": 3.396, "insulator_gap_ev": 8.335, "density_g_cm3": 2.383, "optical_permittivity": 2.65}, "standard_errors_of_sampling": {"electron_barrier_ev": 0.12, "hole_barrier_ev": 0.106, "insulator_gap_ev": 0.094, "density_g_cm3": 0.022, "optical_permittivity": 0.014}, "standard_deviation_between_stacks_ev": 0.31, "with_the_glass_edges_from": {"r2scan": {"electron_barrier_ev": 3.87, "hole_barrier_ev": 1.39}, "hse06": {"electron_barrier_ev": 4.146, "hole_barrier_ev": 2.267}, "dielectric_dependent_pbe0_at_rest": {"electron_barrier_ev": 4.874, "hole_barrier_ev": 3.551}}, "partly_crystallised_but_counted_with_the_rest": {"stacks": "0 of 10", "cells_of_the_glass": "0 of 6"}, "definitions": "The barrier for holes is the channel's valence edge less the insulator's, and that for electrons is the insulator's conduction edge less the channel's. By our own rule, the glass's valence edge passes over one filled level for every 20 anions, which in oxides usually puts it 0.2 to 0.7 eV under the highest, and with nitrogen can put it further. Its conduction edge passes over up to as many empty levels that are spread over fewer than ten atoms.", "run_times": ["r²SCAN and HSE06 on the channel's crystal in our DFT code (8 atoms): 52 s on 16 vCPUs (AMD EPYC).", "melt, quench and vibrations of the glass with PET-MAD, 6 runs (152 atoms): 3,662 to 5,825 s each on 4 vCPUs (AMD EPYC).", "r²SCAN relaxation of the glass in our DFT code, 6 runs (152 atoms): 61 to 230 s each on 16 vCPUs (AMD EPYC, Intel Xeon).", "levels of the glass in our DFT code, once with HSE06 and twice with dielectric-dependent PBE0, 6 runs (152 atoms): 126 to 235 s each on 16 vCPUs (AMD EPYC, Intel Xeon).", "melt and quench of the insulator on the channel with PET-MAD, 10 runs (326 atoms): 836 to 2,962 s each on 16 vCPUs (AMD EPYC, Intel Xeon).", "r²SCAN relaxation of the stack in our DFT code, 10 runs (326 atoms): 229 to 848 s each on 16 vCPUs (AMD EPYC, Intel Xeon)."]}